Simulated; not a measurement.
{"formula": "KVTeO5", "space_group": "P2_1/c", "property": "electric field gradients and quadrupole couplings", "method": {"name": "r²SCAN", "program": "dft", "known_error": "In our tests on 74 crystals, 83 quadrupole couplings of various elements lay typically 10% from the measured ones, and within 25% four times in five, though small ones can be far off."}, "notes": ["The gradients are for atoms at rest. Vzz is the tensor's principal value of largest size. A coupling is the size of eQVzz/h, for the isotope's tabulated quadrupole moment Q (Stone, IAEA, INDC(NDS)-0833, 2021). A site's number counts its element's sites in the structure's order.", "Spin–orbit coupling is left out, which can move the gradients at and beside Te. In our tests it moved some heavy elements' by next to nothing, and Bi's in Bi₂Se₃ by over half.", "The remaining notes are on the crystal's structure and ground state.", "In a chromate or an alkali metal's vanadate, the gap in r²SCAN can be too wide, as four were by 15 to 23% in our tests."], "caution": "Some of these results are doubtful; see the notes after them.", "values": {"sites": {"K": {"Vzz_1e21_V_per_m2": 1.64, "asymmetry": 0.24, "isotope": "39K", "quadrupole_coupling_size_MHz": 2.39, "highest_NQR_line_MHz": 1.21}, "V": {"Vzz_1e21_V_per_m2": 3.31, "asymmetry": 1.0, "isotope": "51V", "quadrupole_coupling_size_MHz": 4.16, "highest_NQR_line_MHz": 0.796}, "Te": {"Vzz_1e21_V_per_m2": -49.7, "asymmetry": 0.38}, "O1": {"Vzz_1e21_V_per_m2": 11.2, "asymmetry": 0.33, "isotope": "17O", "quadrupole_coupling_size_MHz": 6.96, "highest_NQR_line_MHz": 2.04}, "O2": {"Vzz_1e21_V_per_m2": -2.25, "asymmetry": 0.23, "isotope": "17O", "quadrupole_coupling_size_MHz": 1.4, "highest_NQR_line_MHz": 0.414}, "O3": {"Vzz_1e21_V_per_m2": 9.91, "asymmetry": 0.38, "isotope": "17O", "quadrupole_coupling_size_MHz": 6.14, "highest_NQR_line_MHz": 1.79}, "O4": {"Vzz_1e21_V_per_m2": 7.4, "asymmetry": 0.12, "isotope": "17O", "quadrupole_coupling_size_MHz": 4.58, "highest_NQR_line_MHz": 1.37}, "O5": {"Vzz_1e21_V_per_m2": -2.81, "asymmetry": 0.93, "isotope": "17O", "quadrupole_coupling_size_MHz": 1.74, "highest_NQR_line_MHz": 0.466}}}, "structure": {"cell": {"a": 6.38, "b": 11.626, "c": 6.906, "beta": 105.91}, "sites": [["K", "4e", 0.1795, 0.1894, 0.164], ["V", "4e", 0.3417, 0.6211, 0.5957], ["Te", "4e", 0.2372, 0.5556, 0.0999], ["O", "4e", 0.1175, 0.0893, 0.5089], ["O", "4e", 0.1647, 0.6986, 0.6746], ["O", "4e", 0.19, 0.5485, 0.3635], ["O", "4e", 0.4634, 0.5159, 0.7819], ["O", "4e", 0.475, 0.2049, 0.9534]], "relaxed_in": "r²SCAN", "starting_structure": "a measured one from the Crystallography Open Database"}, "ground_state": {"method": "r²SCAN", "program": "dft", "energy_above_hull_meV_per_atom": 0, "magnetic_order": "none"}, "notes_on_the_results": {"notes": ["By Löwdin's projections, V's d orbitals hold 3.30 electrons, and dxy + dx²−y² − (dxz + dyz)/2 − dz² is +0.16, with z along the axis of Vzz. These counts move charge from anions to cations, so they compare only between sites with like neighbours, and to about 0.03 electron. A positive imbalance makes Vzz more positive, but uneven p orbitals, which aren't counted, often outweigh it.", "Where the asymmetry is near 1, Vzz's sign and axis say little."]}, "run_times": {"this_property": ["r²SCAN single point with electric field gradients (32 atoms, 90 k-points): 20 s on 16 vCPUs (AMD EPYC).", "r²SCAN single point (32 atoms, 90 k-points): 33 s on 16 vCPUs (AMD EPYC).", "Together these used 14 vCPU-minutes."]}}